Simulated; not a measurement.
{"formula": "NaAlW2O8", "space_group": "C2/c", "property": "spin–orbit splittings at the band edges", "method": {"name": "r²SCAN with spin–orbit coupling", "program": "dft", "known_error": "In our tests on 11 semiconductors with no atom heavier than tellurium, r²SCAN's split-off energies were typically 5% under the measured ones (in Carrier and Wei, arXiv:cond-mat/0403409), while its gaps are usually too narrow, and its spin splittings have had only one test against measurement (Sakano et al., arXiv:1205.3005)."}, "notes": ["The bands, and so the gap, were made self-consistent with spin–orbit coupling, with no atom moved.", "The crystal has an inversion, which with time reversal keeps every level twofold, so no band's spins are split.", "Coordinates of k are in the reciprocal axes of the conventional cell.", "The remaining notes are on the crystal's structure and ground state.", "In a wide-gap oxide of Ti, V, Nb, Ta, Mo or W, the gap in r²SCAN is typically 0 to 15% below the measured edge of absorption, by our tests."], "caution": "The crystal's structure or ground state is in some doubt; see the notes after the results.", "structure": {"cell": {"a": 9.676, "b": 5.272, "c": 13.154, "beta": 90.87}, "sites": [["Na", "4e", 0, 0.0805, 0.25], ["Al", "4a", 0, 0, 0], ["W", "8f", 0.1735, 0.4658, 0.6218], ["O", "8f", 0.0724, 0.1789, 0.6136], ["O", "8f", 0.0918, 0.2975, 0.0468], ["O", "8f", 0.1531, 0.0819, 0.4209], ["O", "8f", 0.173, 0.4188, 0.2458]], "relaxed_in": "r²SCAN", "starting_structure": "a calculated one from the Materials Cloud three-dimensional crystals database, as copied in the data set Massive Atomic Diversity"}, "values": {"r²SCAN_gap_without_the_coupling_eV": 4.99, "r²SCAN_gap_with_the_coupling_eV": 4.97, "valence_top_at": "Γ", "conduction_bottom_at": "near k = (0.5, 0.5, −0.5)", "valence_spin_splitting_meV": 0, "valence_spin_splitting_coefficient_α_eV_Å": 0, "conduction_spin_splitting_meV": 0, "conduction_spin_splitting_coefficient_α_eV_Å": 0}, "ground_state": {"method": "r²SCAN", "program": "dft", "energy_above_hull_meV_per_atom": 20, "magnetic_order": "none"}, "notes_on_the_results": {"notes": ["Without the coupling, neither edge is a threefold level that lies clear of the other bands, so no split-off energy is given.", "The remaining notes are on the crystal's structure and ground state.", "The crystal lies 20 meV per atom above another structure of this formula, one built by analogy with a form of NaGaW₂O₈, in space group P2/c."]}, "run_times": {"this_property": ["r²SCAN+SOC single point with band energies (24 atoms, 30 k-points, with a search for the band edges over many further k-points): 24 s on 16 vCPUs (AMD EPYC)."]}}